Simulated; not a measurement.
{"formula": "FrPb2Cl5", "space_group": "I4/mcm", "property": "refractive index and optical absorption", "method": {"name": "r²SCAN+rVV10 by independent particles, moved to HSE06's gap, without excitons, local fields, phonons or spin–orbit coupling", "program": "dft", "known_error": "In our tests on 54 crystals with direct gaps over 1.2 eV, it missed the refractive index measured below the gap by 3% on average, while Abbe numbers were about a quarter too high, and absorption near the edge was often only half the measured."}, "notes": ["If p, d or f levels of Pb form a band edge, spin–orbit coupling mixes them, which can brighten a weak or forbidden transition, though not one that parity forbids.", "The onsets share the error of HSE06's gap. In our tests on ten halides of Tl or Pb, HSE06 without spin–orbit coupling missed the measured gap by 0.3 eV on average, either way.", "In our tests on five halides of Tl or Pb, HSE06's gap with the coupling was 0.4 to 1.0 eV narrower than the measured one.", "Coordinates of k are in the reciprocal axes of the conventional cell.", "The remaining notes are on the crystal's structure and ground state.", "Nearly all the compounds of Fr from which the hull is built are copies of like elements' compounds, so a missing competing phase is likelier than usual.", "Without spin–orbit coupling, the gap in r²SCAN+rVV10 of a halide of Tl or Pb is typically about 10% too narrow.", "With spin–orbit coupling a gap in r²SCAN+rVV10 is usually too narrow, so it needn't be nearer the real one than the gap without."], "caution": "Some of these results are doubtful; see the notes after them.", "structure": {"cell": {"a": 8.1, "c": 14.893}, "sites": [["Fr", "4a", 0, 0, 0.25], ["Pb", "8h", 0.166, 0.666, 0], ["Cl", "4c", 0, 0, 0], ["Cl", "16l", 0.153, 0.653, 0.3761]], "relaxed_in": "r²SCAN+rVV10", "starting_structure": "a guess, made by putting other elements into another crystal's structure, with its cell estimated from like compounds, by learned potentials and a fit to DFT's volumes"}, "values": {"refractive_index_at_long_wavelengths": 2.0, "electronic_permittivity": 4.0, "refractive_index_at_589_nm": 2.06, "refractive_index_at_589_nm_by_polarisation": {"across c": 2.09, "along c": 2.01}, "birefringence_at_long_wavelengths": 0.064, "birefringence_at_589_nm": 0.075, "abbe_number": 23, "onset_of_direct_absorption_at_1_per_μm_eV": 4.95, "onset_above_band_gap_eV": 0.12, "onset_of_direct_absorption_at_10_per_μm_eV": 4.97, "direct_absorption_at_589_nm_per_μm": 0, "efficiency_of_an_ideal_solar_cell_0.5_μm_thick_by_direct_absorption_percent": 0.0}, "ground_state": {"method": "r²SCAN+rVV10", "program": "dft", "energy_above_hull_meV_per_atom": 0, "magnetic_order": "none"}, "notes_on_the_results": {"notes": ["Every transition is moved up by 0.55 eV, which makes the least direct gap 4.95 eV, as in HSE06. The band gap in HSE06 is 4.82 eV, and without phonons nothing is absorbed between the two.", "The transition across r²SCAN+rVV10's least direct gap, at a point near k = (0.33, 0.33, 0), is weak: its Kane energy 2|p|²/m is 0.61 eV, as a mean over polarisations (0.92 across c and 0.00 along c). The first transition at that point whose mean Kane energy is 1 eV or more lies 0.39 eV higher. But absorption is strong just above that gap, so the transition across the least direct gap doesn't describe the edge.", "The polarisations' onsets lie close together: their spread, from where one reaches 1 per μm to where all do, is 0.05 eV.", "Up to 12 eV, the mean ε₂, smoothed by 0.1 eV, has peaks of 10 at 6.2 eV and 2.9 at 10.2 eV.", "Spin–orbit coupling, which is left out, narrows the least direct gap by 0.67 eV, and may move the onsets by as much."]}, "run_times": {"this_property": ["HSE06 single point with band energies (16 atoms, 16 k-points, bands at 5 k-points): 26 s on 32 vCPUs (Intel Xeon).", "r²SCAN+rVV10 single point with independent-particle optics, 2 runs (16 atoms, 32 k-points): 58 s (1 k-point for the optics, 41 empty bands) and 8.3 min (86 empty bands, k·p interpolation between the k-points) on 4 vCPUs (Intel Xeon).", "Together these used 51 vCPU-minutes."]}}